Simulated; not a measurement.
{"formula": "TaMo", "space_group": "P4/nmm", "property": "optical response and colour of a metal", "method": {"name": "r²SCAN", "program": "dft", "known_error": "In our tests on 21 metals, its reflectance near 633 nm missed the measured one by 4 percentage points in the median, but by 19 to 28 in copper, TiN and AuAl₂, and in an earlier test by 38 in VN."}, "notes": ["The spectrum is that of independent particles, without local fields or spin–orbit coupling. The free electrons' damping isn't calculated, but taken as 0.1 eV. The transitions between bands are smeared by 0.1 eV, and their lifetimes, which would smooth peaks and dips, are left out.", "A reflectance is a flat surface's at normal incidence, and the colour is that of its mirror reflection in daylight. They and ε are means over polarisations. The film is free-standing and has that mean ε, and the sunlight is AM1.5G. The sphere is far smaller than the wavelength, and a value for a range is a mean over photon energy.", "The lowest plasmon is taken as the first energy at which ε₁ rises through zero with an ε₂ under 2, or under 5 if that zero is sharp. The strongest peak of energy loss can lie far higher. Over 8 eV ε₁ often grazes zero, so the plasmon can be many eV wide, and another zero could have counted. Its energy hasn't been tested against measurement."], "structure": {"origin_choice": 2, "cell": {"a": 3.208, "c": 12.957}, "sites": [["Ta", "2c", 0.25, 0.25, 0.0687], ["Ta", "2c", 0.25, 0.25, 0.3134], ["Mo", "2c", 0.25, 0.25, 0.5573], ["Mo", "2c", 0.25, 0.25, 0.8096]], "relaxed_in": "r²SCAN", "starting_structure": "a calculated one from the Alexandria database"}, "values": {"unscreened_plasma_energy_of_free_electrons_eV": 6.69, "least_unscreened_plasma_energy_over_polarisations_eV": 5.43, "polarisation_of_plasmon_and_onset": "across c", "lowest_plasmon_eV": 14.77, "interband_onset_eV": null, "reflectance_percent": {"450 nm": 56, "550 nm": 57, "633 nm": 58, "650 nm": 58}, "permittivity_at_633_nm": {"ε1": 0.65, "ε2": 26}, "interband_ε2": {"0.5 eV": 40, "0.75 eV": 37, "1 eV": 38, "1.25 eV": 31, "1.5 eV": 26, "2 eV": 26, "3 eV": 20, "5 eV": 19}, "colour_CIELAB": {"L*": 80, "a*": 0, "b*": 1, "C*": 1}, "sunlight_absorbed_by_an_opaque_piece_percent": 36, "daylight_through_a_10_nm_film_percent": 17, "width_of_hyperbolic_range_eV": 0.0, "absorption_of_a_small_sphere_in_water_um2_per_um3": {"400 to 700 nm": 11, "700 to 1350 nm": 4.5}, "mean_interband_ε2_from_800_to_2500_nm": 34}, "ground_state": {"method": "r²SCAN", "program": "dft", "energy_above_hull_meV_per_atom": 15, "magnetic_order": "none"}, "notes_on_the_results": {"notes": ["The free electrons' plasma energy is 6.69 eV (7.2 across c and 5.4 along c). The plasmon is given for light polarised across c, where the crystal conducts best. That polarisation's ε₁ first rises through zero at 1.72 eV, but with an ε₂ of 25 that is too damped to count as a plasmon. The lowest zero that is sharp, or has little loss, is the plasmon at 14.77 eV.", "For light polarised across c, the ε₂ of the transitions between bands is already over 1 at 0.3 eV, the lowest energy that is looked at, so no onset is given. A clear window, in which it stays under 1 just above the plasmon, is looked for only where the plasmon lies under 5 eV.", "At 633 nm, by axis, ε is 2.1 + 27i across c and −2.2 + 25i along c. Depending on the polarisation, it reflects 57% across c and 59% along c, a contrast of 2 points.", "The absorption of a small sphere of it in water has no strong, clear peak between 0.5 and 5 eV, but rises to 28 μm² per μm³ by 5 eV. The sphere's plasmon needs ε₁ near −3.5 and a small ε₂.", "From 2.78 eV to 3.53 eV, ε₁ is negative for one polarisation and positive for another, and that is the widest of several such stretches. But to count as hyperbolic it has to be larger in size than ε₂ in both, and no such range is 0.05 eV wide. Within that stretch it comes nearest at 3.40 eV, where ε is −0.56 + 19i across c and 2.0 + 21i along c.", "The remaining notes are on the crystal's structure and ground state.", "The crystal lies 15 meV per atom above another structure of this formula, one from OQMD in space group Pm-3m."]}, "run_times": {"this_property": ["r²SCAN single point with independent-particle optics (8 atoms, 484 k-points, 242-point k-mesh for the optics, 137 bands, k·p interpolation between the k-points): 3.1 min on 4 vCPUs (Intel Xeon)."]}}